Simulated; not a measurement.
{"formula": "K2TcBr4Cl2", "space_group": "C2/m", "property": "magnetic ground state among collinear orders", "method": {"name": "r²SCAN+rVV10", "program": "dft", "known_error": "On insulators without a U in our tests, it told rightly whether a magnet has a net moment or is an antiferromagnet in 124 of 135, missed measured ordered moments by 0.4 μB on average, and gave an order to 9 of 22 that really have none. Its competing phases and elements may have used any of our builds. Put on one zero, their energies agreed within 0.13 meV per atom in nine of ten, but about one magnetic run in fifty ended in another state."}, "notes": ["The moments are spins alone, and a site's is that within a sphere whose radius is about 0.4 of its atom's shortest bond. That holds only a third to three quarters of a 4d or 5d ion's spin.", "Without a U, the gap in r²SCAN+rVV10 of a compound with moments on an open d shell can be several times too narrow."], "caution": "Some of these results are doubtful; see the notes after them.", "values": {"magnetic_order": "antiferromagnetic", "kind_of_order_is_decided_in_this_method": true, "net_moment_μB_per_formula_unit": 0.0, "site_moments_μB": {"Tc": [2.07, -2.07], "Cl": [0.05, -0.05]}, "list_of_orders": [{"order": "the ground state's order (spins opposed in half of the Tc–Tc pairs at 7.05 Å, half at 7.09 Å and all at 7.38 Å)", "energy_meV_per_magnetic_atom": -11.6}, {"order": "spins opposed in all of the Tc–Tc pairs at 7.05 Å, all at 7.09 Å and none at 7.38 Å", "energy_meV_per_magnetic_atom": -10.3}, {"order": "spins opposed in half of the Tc–Tc pairs at 7.05 Å, half at 7.09 Å and none at 7.38 Å", "energy_meV_per_magnetic_atom": -9.3}, {"order": "spins opposed in none of the Tc–Tc pairs at 7.05 Å, all at 7.09 Å and all at 7.38 Å", "energy_meV_per_magnetic_atom": -8.1}, {"order": "parallel spins", "energy_meV_per_magnetic_atom": 0}]}, "structure": {"cell": {"a": 12.1, "b": 7.221, "c": 7.375, "beta": 127.06}, "sites": [["K", "4i", 0.2485, 0, 0.7266], ["Tc", "2a", 0, 0, 0], ["Br", "8j", 0.0285, 0.2453, 0.788], ["Cl", "4i", 0.2408, 0, 0.2889]], "relaxed_in": "r²SCAN+rVV10", "starting_structure": "a calculated one from the Alexandria database"}, "ground_state": {"method": "r²SCAN+rVV10", "program": "dft", "energy_above_hull_meV_per_atom": 2}, "notes_on_the_results": {"notes": ["By their coarse meshes of k-points, the list's energies can be several meV off.", "Spins are opposed in half of the Tc–Tc pairs at 7.05 Å and in half at 7.09 Å. The spins form alternating (1 1 −1) layers, 5.2 Å apart. With its spins parallel, the net moment is 3.00 μB per formula unit, which counts the spin outside the spheres too.", "This is the lowest state found from seven collinear starts. The list's distances and energies, per Tc, are from rougher runs with fewer k-points, on the structure relaxed from parallel spins. With the full k-points, and relaxed only where that promised a gain, this state lies 11.5 meV per Tc below parallel spins. Relaxing this order promised next to no gain, so its structure is the one to which the parallel start relaxed. The list leaves out further states, from −7.1 up."]}}